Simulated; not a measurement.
{"what": "the O 1s and Si 2p XPS lines at a defect", "defect": "interstitial H", "place": "5.1 Å into the amorphous SiO₂ from interface 1, amorphous Al₂O₃ under amorphous SiO₂", "stack": "amorphous Al₂O₃ on amorphous SiO₂", "model": "The clean cell has 235 atoms and is 11.0 × 11.0 Å in the plane. It repeats 11 Å of amorphous Al₂O₃ and 13 Å of amorphous SiO₂, with no vacuum. The periodic stack has 11 Å of amorphous Al₂O₃ and 13 Å of amorphous SiO₂, with two abrupt interfaces and no hydrogen. Both glasses were melted and quenched together, with walls to keep their cations from mixing, on the learned potential NEP89, and then annealed on the learned potential PET-MAD, while a restraint kept the layers from polarising along the normal. This one was chosen from 8 that r²SCAN relaxed, by their energies, gaps, built-in fields and odd coordinations. r²SCAN aged it by keeping whichever of 140 local disturbances lowered it, and relaxed its atoms and its period at a fixed area. It is one model of many possible local structures.", "method": "XPS binding energies by ΔSCF in VASP 6.6.1, with plane waves to 420 eV and PAW potentials, in the screened hybrid HSE06, the meta-GGA r²SCAN and the GGA PBEsol, each self-consistent. A binding energy is the total energy with one core electron taken from one atom, less the ground state's, with the atoms held. The valence electrons relax about the hole. The hole is spherical and has no spin, and the other core electrons are frozen, so there are no multiplets, spin–orbit splittings, satellites or widths. The structures were relaxed beforehand in our DFT code's HSE06. The runs have the one k-point (¼, ¼, ¼). The electron leaves the cell, and the hole's periodic images are removed by this study's own solution of Komsa and Pasquarello's model, with the layers' calculated optical permittivities. That leaves a lone hole at its nearest interface, with the thick layer on each side going on for ever, and with any layer of under 8.5 Å between them as it is. No layer has free carriers. The defect has the lowest form that a search found near its site, from starts that were built by rule or proposed by learned potentials. It's named as it was built, and its bonds show what it became. Only a few of the added and near atoms have a hole. Most near ones were picked for a bond to an added atom or for the largest change of their potential in our DFT code, so they aren't typical. Each charge has the spin that a search for lower electronic states found in our DFT code, and keeps it with the hole. Of the charges that stayed at the defect, those given are up to three that HSE06 has lowest as the Fermi level crosses the gap of amorphous Al₂O₃, with the one at its top, and the neutral one of a bare O vacancy. None under −4 was tried, and those over +4 only for some impurities and added protons. The defect's own images are removed by that model too, with static permittivities, and its cell is lined up with the clean stack at the far atoms. The PAW files are Al_GW, H, O and Si_GW. VASP's warning from BRMIX comes once, as a charged cell's run starts from neutral atoms' densities, and is harmless there. Where mixing didn't settle, a run went on by direct minimisation, and any error from FEXCP is that first try's.", "known_errors": "Against measurements, this study's HSE06 values (r²SCAN's at metals) were off on average by 0.32 eV (28.4%) in 55 shifts of atoms at interfaces or defects (with the right sign in 50 of the 51 of 0.3 eV or more), 0.33 eV (12.1%) in 16 shifts between layers (with the right sign in 16 of the 16 of 0.3 eV or more) and 0.42 eV (42% of a typical shift of 1 eV) in 38 lines counted from another element's or from a metal's Fermi level. Our marks are 25% with nine right signs in ten for each of the first two groups, and 0.5 eV for the third. By those, the first misses. Without GeO₂'s values, whose miss led us to change Ge's PAW file, the first group was 0.29 eV (26.6%) off, and the first misses. 49 more measured values have no calculated one. A measured peak's assignment to a bonding is itself often inferred, and some were measured on another shell, as Ga's and Ge's 3d. Of the shifts in the first two groups, O's 12 were 0.50 eV (32.1%) off; Si's 36 were 0.20 eV (10.8%) off. As a test of the frozen core, HSE06's shifts between gas molecules were set against all-electron ΔSCF in PySCF: O 1s was, on average over 15 shifts, 0.02 eV (1%) off; Si 2p was, on average over 5 shifts, 0.26 eV (12%) too large. In r²SCAN, a cell of twice the area moved six shifts in three clean stacks by up to 0.04 eV (4% of a shift of 1 eV), and a 4 × 4 mesh of k-points by up to 0.01. A shift between two layers includes this model's interface dipole. Its error can only be judged from the band offsets, which have the functional's own error too. Over this study's defects the size checks average 0.02, 0.03 and 0.07 eV at charges 0, ±1 and ±2 (about 9, 3 and 6% of the initial-state changes), though far-reaching forms have none. At ±3 and ±4, where few have one, the correction for the defect's images averages 0.4 eV (25%). No higher charge has one, so those are the least sure. ", "notes": ["With the defect in charge +1, 5 bonds beyond the defect's own atoms have formed or broken, so the changes include a rearrangement of the stack.", "With the defect in charge −1, Si164 lies 1.5 Å from its own site in the clean stack."], "conventions": "A shift is positive where the binding energy is higher, and counts from a layer's mean line in the clean stack: O 1s from that of the amorphous Al₂O₃ and Si 2p from that of the amorphous SiO₂. A mean line is that of the layer's regular inner atoms, with their mean initial state and the mean screening of up to three of them. A shift's initial-state part is that of the core's Kohn–Sham level in the ground state, and its final-state part is the rest, which comes from how the hole is screened. Each binding energy is calculated as a difference from the same line in a gas, and put on an absolute scale by the measured O 1s at 539.9 eV in H₂O (as given in Huang, J. Chem. Theory Comput., 20, 7990, 2024) and Si 2p at 107.3 eV in SiH₄ (as given in Ozaki, arXiv:1607.05544, 2016). A shift uses no measured value. The valence edge of amorphous Al₂O₃ is its bulk's, at the layer's middle in the clean stack, in each functional's own bands, and a crystal's includes spin–orbit coupling. Its distance from this cell's last filled level is our DFT code's, with r²SCAN's for PBEsol. A measurement from the Fermi level is higher by that level's height over the edge. An IAO charge is an atom's charge in our DFT code's intrinsic atomic orbitals, in HSE06, without the hole. Atoms keep their numbers in the clean stack. A depth counts from the plane that divides two layers, which an interface's own atoms can lie on either side of. Interface 1 is amorphous Al₂O₃ under amorphous SiO₂. Interface 2 is amorphous Al₂O₃ over amorphous SiO₂. Added atoms follow the last. A change is an atom's binding energy with the defect, less its own in the clean stack. Places in Å count from the defect's centre, with z across the layers. In the model of the images the defect is three Gaussian charges of either sign, at that centre and 4 Å above and below it, which add up to its own and are fitted to the far atoms' levels. A size check is what a cell of twice the area, relaxed again, would add to a line's initial-state part, going by the potential at that atom in our DFT code's HSE06. The values don't include it.", "mean_lines_of_the_clean_stack": [{"line": "O 1s", "layer": "amorphous Al₂O₃", "inner_atoms": 36, "of_which_a_hole_counts_in_the_mean": 3, "shift_eV": "the zero", "O 1s binding energy from the valence edge of amorphous Al₂O₃, eV": {"HSE06": 528.57, "r²SCAN": 529.46, "PBEsol": 529.8}, "standard_deviation_of_their_initial_state_shifts_in_PBEsol_eV": 0.51, "slope_of_the_layer's_initial_state_shifts_along_z_in_PBEsol_eV_per_nm": -0.09, "part of the line that is screening by the other layers, in the continuum model, eV": 0.03}, {"line": "Si 2p", "layer": "amorphous SiO₂", "inner_atoms": 17, "of_which_a_hole_counts_in_the_mean": 3, "shift_eV": "the zero", "Si 2p binding energy from the valence edge of amorphous Al₂O₃, eV": {"HSE06": 100.19, "r²SCAN": 101.01, "PBEsol": 101.13}, "standard_deviation_of_their_initial_state_shifts_in_PBEsol_eV": 0.2, "slope_of_the_layer's_initial_state_shifts_along_z_in_PBEsol_eV_per_nm": -0.02, "part of the line that is screening by the other layers, in the continuum model, eV": -0.04}, {"line": "O 1s", "layer": "amorphous SiO₂", "inner_atoms": 33, "of_which_a_hole_counts_in_the_mean": 3, "shift_eV": {"HSE06": 0.68, "r²SCAN": 0.68, "PBEsol": 0.68}, "O 1s binding energy from the valence edge of amorphous Al₂O₃, eV": {"HSE06": 529.25, "r²SCAN": 530.14, "PBEsol": 530.48}, "standard_deviation_of_their_initial_state_shifts_in_PBEsol_eV": 0.16, "slope_of_the_layer's_initial_state_shifts_along_z_in_PBEsol_eV_per_nm": -0.02, "part of the line that is screening by the other layers, in the continuum model, eV": -0.04}], "the_same_atoms_in_the_clean_stack": [{"atom": "O124", "place": "1.7 Å into the amorphous SiO₂ from interface 1", "bonds_angstrom": {"Si156": 1.605, "Si162": 1.612}, "bond_angles_degrees": [121], "iao_charge": -0.9, "O 1s shift, eV": {"HSE06": 0.19, "r²SCAN": 0.19, "PBEsol": 0.2}, "parts_of_PBEsol's_shift_eV": {"initial_state": -0.33, "final_state": 0.53}}, {"atom": "Si164", "place": "1.2 Å into the amorphous SiO₂ from interface 1", "bonds_angstrom": {"O166": 1.582, "O203": 1.617, "O104": 1.619, "O86": 1.675}, "iao_charge": 1.82, "Si 2p shift, eV": {"HSE06": 0.21, "r²SCAN": 0.21, "PBEsol": 0.18}, "parts_of_PBEsol's_shift_eV": {"initial_state": 0.29, "final_state": -0.11}}, {"atom": "O166", "place": "0.9 Å into the amorphous SiO₂ from interface 1", "bonds_angstrom": {"Si164": 1.582, "Si156": 1.617}, "bond_angles_degrees": [145], "iao_charge": -0.91, "O 1s shift, eV": {"HSE06": 0.6, "r²SCAN": 0.61, "PBEsol": 0.59}, "parts_of_PBEsol's_shift_eV": {"initial_state": 0.03, "final_state": 0.56}}], "with_the_defect": [{"charge": "+1", "net_spin_moment_mu_B": 0, "Fermi levels at which our DFT code's HSE06 has it lowest of the charges that stayed at the defect, in eV over the valence edge of amorphous Al₂O₃ where that layer comes nearest, in a gap of 5.44 eV": [0.0, 3.73], "place": "2.3 Å into the amorphous SiO₂ from interface 1", "new_bonds_angstrom": {"Al13–O178": 1.88, "O124–H236": 0.96, "O128–Si162": 1.77}, "broken_bonds_angstrom": {"Al8–O178": 3.1, "Al47–O116": 2.85, "O124–Si162": 2.8}, "atoms_with_a_hole": [{"atom": "O124", "which": "bonded to the added H", "place": "1.8 Å into the amorphous SiO₂ from interface 1", "bonds_angstrom": {"H236": 0.961, "Si156": 1.606}, "bond_angles_degrees": [117], "iao_charge": -0.82, "O 1s shift, eV": {"HSE06": 0.98, "r²SCAN": 0.98, "PBEsol": 0.91}, "parts_of_PBEsol's_shift_eV": {"initial_state": 0.2, "final_state": 0.71}, "change_eV": {"HSE06": 0.78, "r²SCAN": 0.79, "PBEsol": 0.71}, "parts_of_PBEsol's_change_eV": {"initial_state": 0.53, "final_state": 0.18}}, {"atom": "Si164", "which": "4.8 Å from the defect's centre", "place": "1.3 Å into the amorphous SiO₂ from interface 1", "bonds_angstrom": {"O166": 1.588, "O203": 1.612, "O104": 1.614, "O86": 1.673}, "iao_charge": 1.82, "Si 2p shift, eV": {"HSE06": 0.61, "r²SCAN": 0.6, "PBEsol": 0.57}, "parts_of_PBEsol's_shift_eV": {"initial_state": 0.67, "final_state": -0.1}, "change_eV": {"HSE06": 0.4, "r²SCAN": 0.4, "PBEsol": 0.39}, "parts_of_PBEsol's_change_eV": {"initial_state": 0.37, "final_state": 0.02}}, {"atom": "O166", "which": "3.4 Å from the defect's centre", "place": "1.0 Å into the amorphous SiO₂ from interface 1", "bonds_angstrom": {"Si164": 1.588, "Si156": 1.619}, "bond_angles_degrees": [143], "iao_charge": -0.91, "O 1s shift, eV": {"HSE06": 1.08, "r²SCAN": 1.08, "PBEsol": 1.06}, "parts_of_PBEsol's_shift_eV": {"initial_state": 0.5, "final_state": 0.56}, "change_eV": {"HSE06": 0.48, "r²SCAN": 0.47, "PBEsol": 0.47}, "parts_of_PBEsol's_change_eV": {"initial_state": 0.47, "final_state": 0.0}}], "near_atoms_angstrom": {"H236": [0.0, 0.0, 0.0], "O124": [-0.81, -0.21, -0.47], "O66": [1.6, 0.51, 1.04], "Si156": [-0.87, -1.65, -1.19], "O121": [1.81, -1.11, -0.92], "Si150": [2.63, -0.03, -0.07], "Si147": [0.98, 0.57, 2.54], "O61": [-0.18, -0.54, 2.75], "O57": [0.58, 1.52, -2.29], "O80": [-1.3, 2.56, -0.45], "O55": [-0.37, -2.88, -0.28], "Si162": [-0.81, 2.18, -1.92], "O54": [-0.26, -1.8, -2.69], "O166": [-2.46, -1.91, -1.31], "O215": [0.32, 2.02, 2.81], "O85": [3.12, 1.27, -0.95], "O224": [-1.97, 1.42, -2.68], "Si164": [-3.6, -2.97, -1.01]}, "PBEsol's initial-state changes of the near atoms' lines, with no hole, eV": {"O124 1s": 0.53, "O66 1s": 0.83, "Si156 2p": 0.5, "O121 1s": 0.56, "Si150 2p": 0.63, "Si147 2p": 0.49, "O61 1s": 0.42, "O57 1s": 0.63, "O80 1s": 0.76, "O55 1s": 0.48, "Si162 2p": 0.87, "O54 1s": 0.58, "O166 1s": 0.47, "O215 1s": 0.39, "O85 1s": 0.54, "O224 1s": -0.16}}, {"charge": "−1", "net_spin_moment_mu_B": 0, "Fermi levels at which our DFT code's HSE06 has it lowest of the charges that stayed at the defect, in eV over the valence edge of amorphous Al₂O₃ where that layer comes nearest, in a gap of 5.44 eV": [3.75, 5.44], "place": "3.8 Å into the amorphous SiO₂ from interface 1", "new_bonds_angstrom": {"Si164–H236": 1.46}, "broken_bonds_angstrom": {"Al8–O77": 2.56, "O86–Si164": 3.68}, "atoms_with_a_hole": [{"atom": "O124", "which": "3.4 Å from the defect's centre", "place": "1.7 Å into the amorphous SiO₂ from interface 1", "bonds_angstrom": {"Si162": 1.608, "Si156": 1.616}, "bond_angles_degrees": [122], "iao_charge": -0.91, "O 1s shift, eV": {"HSE06": -0.54, "r²SCAN": -0.53, "PBEsol": -0.5}, "parts_of_PBEsol's_shift_eV": {"initial_state": -1.03, "final_state": 0.53}, "change_eV": {"HSE06": -0.73, "r²SCAN": -0.72, "PBEsol": -0.7}, "parts_of_PBEsol's_change_eV": {"initial_state": -0.7, "final_state": 0.0}, "size_check_eV": 0.18}, {"atom": "Si164", "which": "bonded to the added H", "place": "2.6 Å into the amorphous SiO₂ from interface 1", "bonds_angstrom": {"H236": 1.465, "O203": 1.617, "O166": 1.62, "O104": 1.627}, "iao_charge": 1.58, "Si 2p shift, eV": {"HSE06": -1.38, "r²SCAN": -1.37, "PBEsol": -1.32}, "parts_of_PBEsol's_shift_eV": {"initial_state": -1.22, "final_state": -0.1}, "change_eV": {"HSE06": -1.59, "r²SCAN": -1.57, "PBEsol": -1.5}, "parts_of_PBEsol's_change_eV": {"initial_state": -1.52, "final_state": 0.02}, "size_check_eV": 0.13}, {"atom": "O166", "which": "2.6 Å from the defect's centre", "place": "1.3 Å into the amorphous SiO₂ from interface 1", "bonds_angstrom": {"Si156": 1.62, "Si164": 1.62}, "bond_angles_degrees": [125], "iao_charge": -0.92, "O 1s shift, eV": {"HSE06": -0.52, "r²SCAN": -0.5, "PBEsol": -0.48}, "parts_of_PBEsol's_shift_eV": {"initial_state": -0.93, "final_state": 0.45}, "change_eV": {"HSE06": -1.12, "r²SCAN": -1.11, "PBEsol": -1.08}, "parts_of_PBEsol's_change_eV": {"initial_state": -0.96, "final_state": -0.12}, "size_check_eV": 0.14}], "near_atoms_angstrom": {"H236": [0.0, 0.0, 0.0], "Si164": [-0.71, -0.44, -1.2], "O104": [-0.64, -2.06, -1.23], "O203": [-2.19, 0.22, -1.15], "O166": [-0.06, 0.17, -2.55], "O235": [0.8, 0.31, 2.75], "O55": [2.29, -0.58, -1.84], "O61": [2.35, 1.75, 1.21], "Si156": [1.52, 0.48, -2.77], "O124": [1.79, 1.95, -2.16], "Si138": [1.41, 1.83, 2.53], "O105": [0.76, -2.53, 2.4], "Si160": [0.62, -1.18, 3.36], "O78": [0.34, 3.01, 2.37], "O222": [-0.31, 3.98, 0.02], "Si133": [-1.32, -3.48, -1.59], "Si148": [-3.73, 0.21, -1.59]}, "PBEsol's initial-state changes of the near atoms' lines, with no hole, eV": {"Si164 2p": -1.52, "O104 1s": -1.01, "O203 1s": -1.03, "O166 1s": -0.96, "O235 1s": -0.25, "O55 1s": -0.69, "O61 1s": -0.28, "Si156 2p": -0.83, "O124 1s": -0.7, "Si138 2p": -0.28, "O105 1s": -0.21, "Si160 2p": -0.21, "O78 1s": -0.28, "O222 1s": -0.38, "Si133 2p": -0.82, "Si148 2p": -0.98}}], "agreement_of_the_functionals_on_the_changes": {"margin": 0.1, "all methods": {"on_each_atom's_sign": {"agree": 6, "disagree": 0}, "on_each_pair's_order": {"agree": 14, "disagree": 0, "too_close_to_tell": 1}}, "r²SCAN against HSE06": {"on_each_atom's_sign": {"agree": 6, "disagree": 0}, "on_each_pair's_order": {"agree": 14, "disagree": 0, "too_close_to_tell": 1}, "mean_difference": 0.00667, "mean_absolute_difference_as_percent_of_the_mean_size": 1.2, "mean_absolute_difference_in_changes_between_atoms_as_percent_of_their_mean_size": 1.0}, "PBEsol against HSE06": {"on_each_atom's_sign": {"agree": 6, "disagree": 0}, "on_each_pair's_order": {"agree": 14, "disagree": 0, "too_close_to_tell": 1}, "mean_difference": 0.0117, "mean_absolute_difference_as_percent_of_the_mean_size": 4.9, "mean_absolute_difference_in_changes_between_atoms_as_percent_of_their_mean_size": 5.6}}, "median minutes for one hole on 32 CPUs, with each functional starting from the last one's orbitals": {"PBEsol": 2.7, "r²SCAN": 3.0, "HSE06": 12.7}, "run_times": ["single points of the ground state in VASP, in PBEsol, then r²SCAN, then HSE06, 3 runs (235 to 236 atoms): 1,848 to 1,958 s each on 32 vCPUs (AMD EPYC, Intel Xeon).", "single points with a core hole in VASP, in PBEsol, then r²SCAN, then HSE06, 18 runs (235 to 236 atoms): 704 to 1,493 s each on 32 vCPUs (AMD EPYC, Intel Xeon)."]}